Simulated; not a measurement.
{"formula": "Cu2SnS2", "space_group": "Pm", "property": "orbital make-up of the electronic states", "method": {"name": "r²SCAN, with Löwdin's projections of the states", "program": "our DFT code", "known_error": "In our tests on 61 crystals, our DFT code and VASP agreed within 0.05 eV on a centre and 1 point on a share nine times in ten, but another choice of orbitals often changes a share by 10 to 60% of itself, and typically moves a centre by 0.1 eV, or by 0.3 for an early metal's d and 0.7 for a metal's p."}, "notes": ["Our DFT code projects the states on free atoms' orbitals, made orthogonal by Löwdin's method, and our own script averages over energy, so counts and shares are approximate.", "A shell's centre is the mean energy of the middle 80% of its filled states, over all its element's atoms, and its marks are the means around their 10% and 90% points. Its count includes its share of the bonds, so a formally empty shell has one too.", "Energies are from the valence-band top, and states are counted down to −12 eV, or −17 for Sn 5s, Sn 5p and S 3p. A shell may have gaps between its marks, so its centre is a mean and needn't be a level. Weight in a distant band can pull a mark far out, and the centre too.", "The shares of the highest filled and the lowest empty state are means over any states that are degenerate with them. Those within 0.3 eV can differ, since a flatter band nearby can outweigh that state.", "The rest of the states lies in shells that aren't named, such as most elements' outer s, or in no orbital, as between the atoms. Most metals' empty p shells aren't projected on, so their neighbours' counts and shares take in part of that weight.", "These states are calculated without spin–orbit coupling, which would split Sn 5p.", "The remaining notes are on the crystal's structure and ground state.", "r²SCAN puts Cu's and Ag's filled d levels too high, so such a compound's gap is typically 0.6 to 1.1 eV too narrow, and can close."], "values": {"filled_shells": {"Cu 3d": {"electrons_per_atom": 9.7, "centre_eV": -2.37, "lower_mark_eV": -4.1, "upper_mark_eV": -1.2}, "Sn 5s": {"electrons_per_atom": 1.9, "centre_eV": -6.2, "lower_mark_eV": -9.5, "upper_mark_eV": -1.9}, "Sn 5p": {"electrons_per_atom": 1.7, "centre_eV": null, "lower_mark_eV": null, "upper_mark_eV": -1.0}, "S 3p": {"electrons_per_atom": 4.8, "centre_eV": -4.16, "lower_mark_eV": -6.7, "upper_mark_eV": -1.0}}, "shares_within_0.3_eV_of_the_valence_band_top_percent": {"Cu 3d": 45, "S 3p": 44, "Sn 5p": 5, "Sn 5s": 3, "the rest": 3}, "shares_within_0.3_eV_of_the_conduction_band_bottom_percent": {"Sn 5p": 50, "S 3p": 15, "Cu 3d": 6, "the rest": 28}, "shares_of_the_highest_filled_state_percent": {"S 3p": 48, "Cu 3d": 47, "Sn 5p": 2, "the rest": 2}, "shares_of_the_lowest_empty_state_percent": {"Sn 5p": 53, "S 3p": 10, "Cu 3d": 5, "the rest": 31}}, "structure": {"cell": {"a": 4.289, "b": 3.869, "c": 6.351, "beta": 109.23}, "sites": [["Cu", "1a", 0, 0, 0], ["Cu", "1b", 0.359, 0.5, 0.9006], ["Sn", "1a", 0.6546, 0, 0.4091], ["S", "1a", 0.4754, 0, 0.7646], ["S", "1b", 0.2089, 0.5, 0.2111]], "relaxed_in": "r²SCAN", "starting_structure": "a calculated one from the Alexandria database"}, "ground_state": {"method": "r²SCAN", "program": "our DFT code", "energy_above_hull_meV_per_atom": 108, "magnetic_order": "none"}, "notes_on_the_results": {"notes": ["Part of Sn 5p lies far down, among the s bands, which pull its lower mark down to −12.6 eV, and can pull its centre too, which comes out at −4.51 eV, so neither is given as a value."]}, "run_times": {"this_property": ["Our DFT code, r²SCAN single point with density of states (5 atoms, 280 k-points, 1,960-point k-mesh for the density of states): 20 s on 16 vCPUs (AMD EPYC)."]}}